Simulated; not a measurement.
{"formula": "YAgTe2", "space_group": "P-42_1m", "property": "point defect", "of": {"defect": "I on Te's site"}, "method": {"name": "HSE06 supercell at one k-point, with the atoms held where r²SCAN+rVV10 left them after a search in PBEsol, and corrected for its size", "program": "VASP 6.6.1, with our DFT code for the band gap and the permittivities, and pydefect 0.10.1 for the correction", "known_error": "Twenty donors' levels were 0.13 eV from measured ones on average, but the eight deeper than 0.1 eV were 0.3 off and the worst 1.2."}, "notes": ["Charges from +1 to −1 were calculated, in a supercell of 48 atoms whose images lie 10.1 Å apart. There, at one mean-value k-point, away from Γ, VASP relaxed ten defect structures with PBEsol, and then, with r²SCAN+rVV10, the best at each charge that the defect held. A relaxation stops, often at its first step in the second functional, once it is predicted to gain under 4 meV more in the first or 8 meV in the second, and that gain is counted. One that runs out of steps may have up to 50 meV left. The size correction (after Kumagai and Oba) uses a static permittivity of 16.3 to 17.8 by axis.", "Only the nearest neighbours are listed, so longer bonds may be left out.", "A shallow level's depth isn't the hybrid's own, since the model takes its mass and permittivity from the study in r²SCAN.", "The remaining notes are on the crystal's structure and ground state.", "r²SCAN+rVV10 puts Cu's and Ag's filled d levels too high, so such a compound's gap is typically 0.6 to 1.1 eV too narrow, and can close."], "caution": "Some of these results are doubtful; see the notes after them.", "structure": {"cell": {"a": 7.114, "c": 4.633}, "sites": [["Ag", "2a", 0, 0, 0], ["Y", "2c", 0, 0.5, 0.2001], ["Te", "4e", 0.2026, 0.7026, 0.7129]], "relaxed_in": "r²SCAN+rVV10", "starting_structure": "a calculated one from the Materials Project"}, "values": {"host_band_gap_eV": 1.45, "stable_charges": [1, 0], "transition_levels": [{"charges": "+1/0", "above_valence_band_eV": 1.43, "below_conduction_band_eV": 0.02, "kind": "shallow donor"}]}, "ground_state": {"method": "r²SCAN+rVV10", "program": "our DFT code", "energy_above_hull_meV_per_atom": 2, "magnetic_order": "none"}, "notes_on_the_results": {"notes": ["VASP then ran HSE06 on two of the defect's structures and on the perfect cell, with the atoms held. Those are the states that were stable in r²SCAN or might become so, and the hybrid hasn't tested any other charge. The valence-band top is the perfect cell's highest level, moved by r²SCAN's step from its k-point to the true top, and the gap of 1.4 eV is HSE06's by our DFT code. These values leave out spin–orbit coupling, which narrows the ground state's gap by 0.03 eV.", "As the Fermi level rises through the gap, the defect's charge goes from +1 to 0. (+1/0) is shallow: no deeper state of its electron was found, and a hydrogen-like model with a calculated band mass of 0.46 free-electron masses binds it by roughly 0.021 eV. No negative state was found to be stable in the gap.", "Counting from the valence-band top, the study from r²SCAN+rVV10's energies, in the same gap, has (+1/0) shallow, about 0.021 eV from the conduction-band bottom by a hydrogen-like model.", "At a charge of +1, it has 3 Y at 3.14 to 3.26 Å and 2 Ag at 3.25 to 3.30 Å, where Te had 2 Ag at 2.88 Å and 3 Y at 3.02 to 3.13 Å.", "In HSE06 some of the charge is in a band at a charge of 0, so that state is left out.", "At a charge of −1 the extra electrons spread widely from each of the search's usual starting structures that settled in PBEsol, whose conduction band lies too low. So four distorted starting structures were relaxed again at a k-point where that band lies 0.35 eV higher. None gave a settled structure with those electrons localised in the gap. A DX centre isn't ruled out.", "These further numbers aren't settled. A state at a charge of 0 isn't counted, since some of the charge is in a band. If it is counted, then by HSE06's own states, at +1 and 0, (+1/0) lies 0.11 eV inside the conduction band. The energy of so spread an electron depends on the cell. At its one k-point, the perfect crystal's lowest empty level lies 0.32 eV above the conduction-band bottom, and the electron gains up to 0.09 eV by exchange with itself.", "The remaining notes are on the crystal's structure and ground state.", "Only estimates put some other structures of this formula higher, so one may still be lower. They rest on stored DFT results in our DFT code's r²SCAN, shifted by a fit to the scale of our DFT code's r²SCAN+rVV10. Only the shift depends on structures that a learned potential relaxed."]}, "run_times": {"this_property": ["Our DFT code, r²SCAN single point, 2 runs (8 atoms): 10 s (48 k-points) and 25 s (160 k-points) on 4 vCPUs.", "Our DFT code, r²SCAN single point with band energies, 5 runs (8 atoms): from 9 s (48 k-points, bands at 6 k-points) to 16 s (48 k-points, bands at 46 k-points) on 4 vCPUs, summing to 64 s.", "Our DFT code, HSE06 single point with band energies (8 atoms, 64 k-points, bands at 2 k-points): 65 s on 16 vCPUs (AMD EPYC).", "Our DFT code, r²SCAN DFPT Γ-point phonons, permittivity and Born charges with their ground state (8 atoms, 90 k-points, further k-points of its own for the field's response): 65 s on 16 vCPUs (AMD EPYC).", "pydefect, finite-size charge corrections, 10 runs: 2 s each on 4 vCPUs, summing to 20 s.", "Its runs, timed or not, include those on the perfect crystal, and the semilocal search for the defect's structures."]}}